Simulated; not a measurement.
{"formula": "EuB12H12", "space_group": "P31c", "property": "relaxed structure and formation energy", "method": {"name": "r²SCAN", "program": "dft", "known_error": "On compounds other than oxides and halides in our tests, it missed measured formation enthalpies by 0.06 eV per atom and volumes by 1.6% on average. Its competing phases and elements may have used any of our builds. Put on one zero, their energies agreed within 0.13 meV per atom in nine of ten, but about one magnetic run in fifty ended in another state."}, "notes": ["A learned potential took the relaxation's first steps, and DFT finished it. No distortion of lower symmetry was looked for, except any that an order of spins or orbitals brings, so the crystal may be unstable against one.", "The hull is built from a list of measured and predicted phases of these elements, in the same method. Most of those were relaxed by a learned potential and then loosely by DFT, which in a few left the potential's cell as it was.", "The formation energy leaves out zero-point energy, which matters with so much hydrogen.", "A label such as B1 counts that element's sites, in the structure's order.", "Our list of phases has no other structure of this formula, so none was compared.", "r²SCAN can make the volume of a compound of divalent Eu 5% too small.", "r²SCAN can choose the wrong magnetic order, or give one to a crystal that really has none."], "caution": "Some of these results are doubtful; see the notes after them.", "values": {"formation_energy_eV_per_atom": -0.375, "energy_above_hull_meV_per_atom": 0, "cohesive_energy_eV_per_atom": 4.55, "band_gap_eV": 2.48, "gap_is_direct": true, "least_direct_gap_eV": 2.48, "density_g_per_cm3": 2.03, "volume_Å3_per_atom": 9.6, "magnetic_order": "ferromagnetic", "kind_of_order_is_decided_in_this_method": false, "net_moment_μB_per_formula_unit": 7.0, "dimensions_of_bonding": 3, "is_polar": true, "nearest_neighbours_Å": {"B–H": 1.19, "Eu–H": 2.55}, "neighbours": {"Eu": "12 H (9 at 2.55 to 2.62 and 3 at 2.96 Å) [distorted EuH₁₂ icosahedron]", "B1, B2, B3 and B4": "1 H at 1.19 to 1.20 Å and 5 B at 1.76 to 1.78 Å", "H1": "1 B at 1.19 Å and 1 Eu at 2.96 Å", "H2, H3 and H4": "1 B at 1.20 Å and 1 Eu at 2.55 to 2.62 Å"}, "shortest_distances_of_other_pairs_Å": {"Eu–B": 3.05}, "lowest_mixture_of_other_formulas": [{"formula": "B14H16", "space_group": "C2/c", "share_of_atoms": 0.654, "formation_energy_eV_per_atom": -0.108, "structure_is_by_analogy": true}, {"formula": "Eu(BH4)2", "space_group": "C2/c", "share_of_atoms": 0.18, "formation_energy_eV_per_atom": -0.409, "structure_is_by_analogy": true}, {"formula": "EuB6", "space_group": "Pm-3m", "share_of_atoms": 0.166, "formation_energy_eV_per_atom": -0.55, "structure_is_from": "the Materials Project"}], "energy_above_that_mixture_meV_per_atom": -139}, "structure": {"cell": {"a": 6.984, "c": 11.364}, "sites": [["Eu", "2b", "1/3", "2/3", -0.0022], ["B", "6c", 0.07, 0.4718, 0.3413], ["B", "6c", 0.1364, 0.7345, 0.3978], ["B", "6c", 0.1706, 0.5447, 0.4868], ["B", "6c", 0.2126, 0.7097, 0.2519], ["H", "6c", -0.0016, 0.7826, 0.4196], ["H", "6c", 0.0585, 0.4575, 0.5715], ["H", "6c", 0.1163, 0.4503, 0.8177], ["H", "6c", 0.1265, 0.7415, 0.1686]], "relaxed_in": "r²SCAN", "before_relaxation": {"source": "a guess, made by putting other elements into another crystal's structure, and relaxing or resizing it with learned potentials", "space_group": "P31c", "cell": {"a": 7.016, "c": 11.312}, "sites": [["Eu", "2b", "1/3", "2/3", 0], ["B", "6c", 0.0679, 0.4783, 0.3413], ["B", "6c", 0.143, 0.7427, 0.3979], ["B", "6c", 0.1693, 0.5489, 0.4872], ["B", "6c", 0.2169, 0.7148, 0.2512], ["H", "6c", 0.0098, 0.7963, 0.4191], ["H", "6c", 0.0578, 0.4667, 0.573], ["H", "6c", 0.1191, 0.4633, 0.8177], ["H", "6c", 0.1335, 0.7512, 0.1679]]}}, "notes_on_the_results": {"notes": ["The lowest orders that were compared lie within 1 meV per magnetic atom of each other, so in this method the crystal would order only below about 10 K, if at all, unless other pairs of spins couple more strongly.", "The formation energy is relative to distorted bcc Eu (antiferromagnetic in r²SCAN), α-rhombohedral B and H₂ molecules.", "The relaxed crystal is itself among the listed phases, one built by analogy with a form of BaB₁₂H₁₂.", "The magnetic order is undecided, since the lowest states are too close to rank with confidence.", "The gap depends on the order: in r²SCAN and on the same k-points, another state, with opposed spins and no net moment, has a gap that is 0.07 eV wider.", "The band gap is direct, at M. Both edges of the gap belong to the majority spin. The valence bands are as high at Γ, to within 0.01 eV. r²SCAN puts europium's filled 4f states too high, so the real gap may be much wider than r²SCAN's."]}, "run_times": {"relaxation_and_ground_state": ["The learned potential PET-OMat, first guess at the structure, which DFT may not use (50 atoms): 12 s on 4 vCPUs (AMD EPYC).", "r²SCAN single point, 9 runs (spin-polarised): from 6 s (50 atoms, 32 k-points, light settings) to 37 s (100 atoms, 16 k-points, light settings) on 16 vCPUs, summing to 3.3 min.", "r²SCAN single point (50 atoms, 18 k-points, spin-polarised, light settings): 36 s on 4 vCPUs (Intel Xeon).", "r²SCAN relaxation (50 atoms, 32 k-points, spin-polarised, 6 steps): 26 s on 16 vCPUs (Intel Xeon).", "r²SCAN single point with band energies, 2 runs (50 atoms, 81 k-points, spin-polarised): 20 s (bands at 26 k-points) and 49 s (bands at 33 k-points) on 16 vCPUs.", "Together these used 82 vCPU-minutes."]}}